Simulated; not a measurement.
{"material": "amorphous Zn₅₂Ga₂₄Al₁₇Zr₇ oxide", "nominal_atomic_percent": {"Al": 7.47, "Ga": 10.55, "O": 56.04, "Zn": 22.86, "Zr": 3.08}, "how_its_cells_were_made": "The learned potential PET-MAD-S 1.6 cooled 6 melts of about 100 atoms (starting temperature 3100 to 3600 K) at 67 to 80 K/ps, with its pressure corrected to DFT's, to 45% of their starting temperature, and then to 300 K in a few ps. VASP, in r²SCAN+rVV10 without spin, then relaxed each glass's atoms and volume at 0 K. Springs kept the hot anions from pairing. So fast a quench leaves more disorder than a real glass has, and the composition may really crystallise or unmix.", "cell": "Number 5 of 6. One cell's values scatter about the glass's.", "atoms_in_the_cell": {"Al": 7, "Ga": 11, "O": 56, "Zn": 23, "Zr": 3}, "structure": {"method": "A learned potential's quench, last relaxed in r²SCAN+rVV10 by our DFT code.", "cubic_cell_side_angstrom": 10.608, "positions_angstrom": {"Al": [[3.35, 7.63, 4.42], [7.49, 0.06, 4.56], [0.71, 4.1, 0.55], [5.12, 2.11, 5.3], [5.8, 10.21, 7.26], [8.65, 4.23, 9.63], [2.03, 5.44, 2.74]], "Ga": [[0.9, 1.43, 6.43], [4.69, 10.19, 10.18], [9.57, 5.05, 6.89], [9.22, 2.53, 4.68], [3.36, 8.29, 7.41], [3.12, 10.48, 5.2], [4.01, 7.55, 1.33], [7.69, 9.91, 9.99], [10.54, 7.29, 1.21], [5.87, 7.32, 8.66], [9.02, 7.37, 8.87]], "O": [[7.55, 8.02, 9.88], [9.63, 6.47, 5.7], [0.99, 5.73, 4.07], [0.76, 4.93, 7.23], [9.38, 8.52, 7.45], [0.9, 5.64, 1.37], [5.87, 5.87, 9.78], [5.71, 3.74, 5.71], [6.09, 4.24, 2.87], [3.65, 9.31, 3.88], [2.27, 7.78, 5.87], [8.13, 2.19, 1.04], [3.98, 4.06, 7.95], [8.32, 5.02, 0.55], [6.06, 1.2, 4.14], [0.44, 2.43, 5.0], [1.26, 0.84, 0.24], [6.83, 9.77, 3.0], [5.79, 7.17, 1.84], [8.95, 9.37, 4.71], [2.02, 2.02, 7.74], [1.31, 10.35, 5.6], [3.41, 1.68, 5.01], [8.79, 5.58, 8.47], [9.18, 7.18, 2.38], [6.27, 0.29, 0.21], [8.8, 4.06, 3.65], [9.02, 10.31, 0.55], [4.08, 9.81, 6.63], [4.48, 6.44, 5.0], [6.74, 9.59, 5.88], [7.29, 10.56, 8.33], [7.5, 3.1, 8.94], [10.47, 7.29, 9.97], [10.3, 3.64, 9.79], [3.95, 9.37, 1.03], [3.78, 1.37, 2.07], [5.17, 9.1, 8.74], [4.18, 6.73, 7.88], [1.98, 8.98, 8.47], [0.35, 3.0, 1.84], [1.34, 8.45, 1.24], [8.25, 1.26, 5.79], [8.99, 1.07, 3.34], [4.92, 3.34, 0.21], [10.58, 0.46, 7.74], [3.15, 6.85, 2.81], [3.27, 6.63, 10.54], [7.28, 6.63, 4.3], [3.67, 0.89, 9.47], [5.49, 1.4, 6.95], [1.0, 0.5, 2.86], [6.95, 7.12, 7.24], [8.55, 3.74, 6.18], [2.87, 3.92, 2.8], [2.27, 3.8, 10.3]], "Zn": [[2.16, 10.14, 1.63], [7.23, 2.59, 7.13], [1.76, 7.82, 10.01], [1.2, 6.17, 5.88], [7.18, 4.54, 4.72], [1.29, 3.65, 8.51], [4.61, 3.18, 2.27], [5.49, 5.98, 3.44], [7.51, 8.01, 2.79], [4.94, 10.58, 2.87], [3.96, 2.12, 7.95], [8.81, 0.02, 7.22], [9.68, 5.83, 3.74], [10.46, 10.27, 4.1], [1.6, 0.4, 9.01], [1.89, 2.34, 3.46], [4.62, 5.25, 6.5], [7.83, 3.84, 2.0], [7.51, 0.55, 1.87], [7.06, 6.4, 0.6], [3.01, 2.04, 0.38], [0.58, 9.13, 7.05], [6.54, 2.31, 10.39]], "Zr": [[4.11, 4.88, 9.74], [10.18, 1.24, 1.41], [8.02, 7.84, 5.79]]}}, "density": {"method": "The volume that VASP's r²SCAN+rVV10 gave after the learned potential's quench.", "known_error": "It was 4% from the measured density (root mean square) in 45 oxide glasses and dense films.", "g_per_cm3": 5.05}, "thermal_conductivity": {"method": "Calculated by the harmonic theory of Allen and Feldman, in r²SCAN+rVV10 without spin, by our plane-wave PAW DFT code. That relaxed the cell's atoms again at its volume, to 0.003 eV/Å, and found its force constants by perturbation theory, at 500 eV and Γ. They were interpolated to 4×4×4 wavevectors, with the long-ranged forces of the Born charges. A mode's diffusivity sums its couplings to the others by the heat flux, and we gave that sum's delta function a Gaussian's standard deviation of 1 meV, which is four spacings of the lower half of the modes. The modes have Bose–Einstein statistics, and the structure is frozen at every temperature. Anharmonicity, the long free paths of sound waves, any electrons' heat and a film's interfaces are left out.", "known_error": "It usually reads low, and it failed its check on films. For about 55 bulk oxide glasses at room temperature, it gave a median 0.8 of the measured value, and 0.65 to 1.1 for eight in ten. About a quarter of those were measured as diffusivities, which we multiplied by our own heat capacities. For 19 oxide and nitride films the median was 0.8 too, but that range was 0.5 to 1.6, and it predicted the changes between one laboratory's films no better than assuming none. In–Zn and In–Ga–Zn oxides read 0.45 to 0.75, and no oxide of Hf or Zr could be checked. Other temperatures are nearly unchecked, and the cold values can be much lower still, as Si₃N₄'s was at 100 K.", "at_300_k_w_per_m_k": 0.862, "along_x_y_and_z_at_300_k_w_per_m_k": [0.874, 0.842, 0.87], "by_temperature_w_per_m_k": {"100 K": 0.488, "150 K": 0.642, "200 K": 0.744, "250 K": 0.813, "300 K": 0.862, "400 K": 0.922, "500 K": 0.955, "600 K": 0.975}}, "dielectric_response": {"method": "Perturbation theory in r²SCAN+rVV10 by our DFT code, on a shifted 2×2×2 mesh, with the ions' part from the harmonic modes at Γ. One soft mode can dominate that part in a cell.", "known_error": "These weren't themselves checked against measurements. In 356 oxide cells both constants were a median 2% above those of a method in VASP, whose static constant erred by about 25% against measured oxides. That one was 1.6 to 1.8 times too high for five of nine films with much La or Zr, and only 0.4 to 0.6 of the four highest measured constants, those of Nb₂O₅, SrTa₂O₆, LaLuO₃ and a bismuth borate.", "electronic_dielectric_constant": 3.71, "static_dielectric_constant": 14.4, "mean_born_charges_e": {"Al": 2.81, "Ga": 2.85, "O": -2.04, "Zn": 2.13, "Zr": 4.79}}, "run_times": ["r²SCAN+rVV10 relaxation, perturbation theory with a field and Allen–Feldman sums in our DFT code (100 atoms): 547 s on 16 vCPUs (AMD EPYC)."]}